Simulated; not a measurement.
{"formula": "Cu2ZnSiTeS3", "space_group": "Cm", "property": "elastic stiffness", "method": {"name": "r²SCAN, from the stresses under strains of about 1% with the atoms relaxed, at 0 K", "program": "dft", "known_error": "In our tests of r²SCAN on semiconductors and insulators without moments, the bulk modulus was typically 6% from the measured one (167 crystals), and the shear modulus 4%, mostly too high (57)."}, "notes": ["The constants are the independent ones, in Voigt's notation, with x along a and y in the plane of a and b.", "The first three moduli are a polycrystal's, as Hill's means of Reuss's and Voigt's bounds, and they give the sound speeds and the Debye temperature. The hydrostatic bulk modulus is a single crystal's, in the limit of zero pressure. The minimum conductivity is Cahill's estimate of what vibrations alone would carry in the same solid fully disordered, at high temperature, and isn't the crystal's.", "An elastically stable crystal can still have unstable vibrations.", "The values leave out spin–orbit coupling.", "The remaining notes are on the crystal's structure and ground state.", "r²SCAN puts Cu's and Ag's filled d levels too high, so such a compound's gap is typically 0.6 to 1.1 eV too narrow, and can close."], "values": {"bulk_modulus_GPa": 76.4, "shear_modulus_GPa": 34.3, "young_modulus_GPa": 89.6, "poisson_ratio": 0.3, "elastically_stable": true, "elastic_constants_GPa": {"C11": 139, "C12": 36.2, "C13": 61.7, "C22": 121, "C23": 63.4, "C33": 106, "C44": 48.1, "C55": 46.5, "C66": 21.8, "C15": -0.5, "C25": -2.3, "C35": 0.4, "C46": -1.7}, "density_g_per_cm3": 4.65, "hydrostatic_bulk_modulus_GPa": 76.3, "bulk_modulus_bounds_GPa": [76.3, 76.5], "shear_modulus_bounds_GPa": [31.7, 36.9], "universal_anisotropy_index": 0.82, "bulk_over_shear_modulus": 2.22, "young_moduli_along_x_y_z_GPa": [103, 82.8, 58.6], "linear_compressibilities_along_x_y_z_per_TPa": [4.1, 4.9, 4.11], "longitudinal_sound_speed_km_per_s": 5.12, "transverse_sound_speed_km_per_s": 2.72, "mean_sound_speed_km_per_s": 3.04, "debye_temperature_K": 334, "minimum_lattice_thermal_conductivity_W_per_m_K": 0.8}, "structure": {"cell": {"a": 7.723, "b": 7.565, "c": 6.612, "beta": 124.77}, "sites": [["Cu", "4b", 0, 0.2187, 0], ["Zn", "2a", 0.4912, 0, 0.46], ["Si", "2a", 0.9632, 0, 0.4617], ["Te", "2a", 0.3554, 0, 0.7403], ["S", "2a", 0.8618, 0, 0.7052], ["S", "4b", 0.3581, 0.2681, 0.2246]], "relaxed_in": "r²SCAN", "starting_structure": "a calculated one from the Open Quantum Materials Database"}, "ground_state": {"method": "r²SCAN", "program": "dft", "energy_above_hull_meV_per_atom": 50, "magnetic_order": "none"}, "run_times": {"this_property": ["r²SCAN relaxation in a fixed cell for the elastic constants, 9 runs (8 atoms, 128 k-points): from 10 s (4 steps) to 20 s (5 steps) on 16 vCPUs (AMD EPYC), summing to 2.4 min."]}}